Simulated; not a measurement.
{"formula": "K2SeBr2Cl4", "space_group": "I4/mmm", "property": "refractive index and optical absorption", "method": {"name": "r²SCAN+rVV10 by independent particles, moved to HSE06's gap, without excitons, local fields, phonons or spin–orbit coupling", "program": "dft", "known_error": "In our tests on 54 crystals with direct gaps over 1.2 eV, it missed the refractive index measured below the gap by 3% on average, while Abbe numbers were about a quarter too high, and absorption near the edge was often only half the measured."}, "notes": ["The onsets share the error of HSE06's gap. In our tests on 150 semiconductors to which it gave 1 to 4 eV, HSE06 missed the measured gap by 0.3 eV on average, and was up to about 1 eV too narrow in ionic ones.", "Coordinates of k are in the reciprocal axes of the conventional cell.", "The remaining notes are on the crystal's structure and ground state.", "The gap of a halide in r²SCAN+rVV10 is typically 25 to 35% too narrow, by our tests."], "caution": "Some of these results are doubtful; see the notes after them.", "values": {"refractive_index_at_long_wavelengths": 2.19, "electronic_permittivity": 4.79, "refractive_index_at_589_nm": 2.39, "refractive_index_at_589_nm_by_polarisation": {"across c": 2.27, "along c": 2.6}, "birefringence_at_long_wavelengths": 0.203, "birefringence_at_589_nm": 0.331, "abbe_number": null, "onset_of_direct_absorption_at_1_per_μm_eV": 3.04, "onset_above_band_gap_eV": 0.49, "onset_of_direct_absorption_at_10_per_μm_eV": 3.11, "direct_absorption_at_589_nm_per_μm": 0, "efficiency_of_an_ideal_solar_cell_0.5_μm_thick_by_direct_absorption_percent": 3.4}, "structure": {"cell": {"a": 7.014, "c": 10.1}, "sites": [["K", "4d", 0, 0.5, 0.25], ["Se", "2a", 0, 0, 0], ["Br", "4e", 0, 0, 0.254], ["Cl", "8h", 0.2427, 0.2427, 0]], "relaxed_in": "r²SCAN+rVV10", "starting_structure": "a calculated one from the Alexandria database"}, "ground_state": {"method": "r²SCAN+rVV10", "program": "dft", "energy_above_hull_meV_per_atom": 7, "magnetic_order": "none"}, "notes_on_the_results": {"notes": ["Every transition is moved up by 0.52 eV, which makes the least direct gap 3.04 eV, as in HSE06. The band gap in HSE06 is 2.55 eV, and without phonons nothing is absorbed between the two.", "The transition across r²SCAN+rVV10's least direct gap, at the zone-boundary point k = (0.5, 0, 0.5), is allowed: its Kane energy 2|p|²/m is 1.99 eV, as a mean over polarisations (1.0 across c and 4.0 along c).", "Up to 10 eV, the mean ε₂, smoothed by 0.1 eV, has peaks of 7.5 at 3.5 eV, 6.2 at 4.5 eV and 5.2 at 9.7 eV.", "The mean index rises by 0.2102 from 656 to 486 nm, for an Abbe number of 6.6, which doesn't count, since with phonons the crystal would absorb some of that light across its indirect gap.", "Sunlight (AM1.5G) offers 5.6 mA/cm² above the band gap of 2.55 eV, of which a film 500 nm thick on a mirror, with no reflection at its front, absorbs 1.7 by direct transitions. With only the radiative loss of a perfect absorber with that gap, a film's efficiency would be 3.4%. With so indirect a gap a real film also absorbs with a phonon's help, as silicon does, and could be far more efficient."]}, "run_times": {"this_property": ["HSE06 single point with band energies (9 atoms, 75 k-points, bands at 4 k-points): 21 s on 16 vCPUs (Intel Xeon).", "r²SCAN+rVV10 single point with independent-particle optics (9 atoms, 75 k-points, 83 bands, k·p interpolation between the k-points): 31 s on 4 vCPUs (Intel Xeon).", "r²SCAN+rVV10 single point with independent-particle optics (9 atoms, 75 k-points, 1 k-point for the optics, 20 empty bands): 19 s on 4 vCPUs (Intel Xeon).", "Together these used 8.9 vCPU-minutes."]}}